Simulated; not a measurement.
{"formula": "Ba3MgRu2O9", "space_group": "P-3m1", "property": "Mössbauer parameters", "of": {"nucleus": "99Ru"}, "method": {"name": "r²SCAN", "program": "dft", "known_error": "In our tests its isomer shifts missed 11 measured ones by 0.06 mm/s on average, of a range of 1.9."}, "notes": ["The parameters are for atoms at rest. Velocities are for the γ ray of 89.4 keV. The coupling is eQVzz, for the excited level's tabulated quadrupole moment Q of +231 mb (Stone, IAEA, INDC(NDS)-0833, 2021).", "The hyperfine field rests on the calculated magnetic order, leaves out its orbital and dipolar parts, which can be as large, and isn't given as a value. In our tests on two oxides, with parallel spins, it was 0.9 and 2.9 times the measured one.", "The isomer shift is against Ru metal, from the density at the nucleus by a straight line that is fitted to the measured shifts of 11 sites. Four of those are complex ions, which we calculated in salts of our own choice. We haven't compared this nucleus's calculated couplings with measured ones.", "The gradients are those of the magnetic state, whose order, uneven filling of the orbitals or slight distortion can give a site a gradient or an asymmetry that the structure's symmetry forbids.", "The gradient at Ru depends on how its open d shell is filled, which spin–orbit coupling, left out here, can change. In our tests on four salts of Fe with nearly degenerate d orbitals, the splittings were mostly 1.6 to 3 times too large.", "The remaining notes are on the crystal's structure and ground state.", "r²SCAN can choose the wrong magnetic order, or give one to a crystal that really has none."], "caution": "The crystal's structure or ground state is in some doubt; see the notes after the results.", "structure": {"cell": {"a": 5.695, "c": 6.976}, "sites": [["Ba", "1a", 0, 0, 0], ["Ba", "2d", "1/3", "2/3", 0.334], ["Mg", "1b", 0, 0, 0.5], ["Ru", "2d", "1/3", "2/3", 0.8295], ["O", "3e", 0.5, 0, 0], ["O", "6i", 0.1735, 0.8265, 0.6754]], "relaxed_in": "r²SCAN", "starting_structure": "a calculated one from the Alexandria database"}, "values": {"sites": {"Ru": {"isomer_shift_mm_per_s": 0.0, "quadrupole_coupling_mm_per_s": -0.05, "Vzz_1e21_V_per_m2": -0.62, "asymmetry": 0, "Vzz_axis": "along c", "contact_hyperfine_field_T": null}}}, "ground_state": {"method": "r²SCAN", "program": "dft", "energy_above_hull_meV_per_atom": 12, "magnetic_order": "antiferromagnetic"}, "notes_on_the_results": {"notes": ["At Ru the calculation gives a contact hyperfine field of size 44.2 T.", "By Löwdin's projections, Ru's d orbitals hold 6.01 electrons, and dxy + dx²−y² − (dxz + dyz)/2 − dz² is −0.01, with z along the axis of Vzz. These counts move charge from anions to cations, so they compare only between sites with like neighbours, and to about 0.03 electron. A positive imbalance makes Vzz more positive, but uneven p orbitals, which aren't counted, often outweigh it.", "The remaining notes are on the crystal's structure and ground state.", "The crystal lies 12 meV per atom above another structure of this formula, one from the Materials Project in space group P6_3/mmc.", "Without a U, the gap in r²SCAN of a compound with moments on an open d shell can be several times too narrow.", "The ground state leaves out spin–orbit coupling, which is strong on Ru, and can change or remove the moments, and with them the order and any gap."]}, "run_times": {"this_property": ["r²SCAN single point with electric field gradients (15 atoms, 243 k-points, spin-polarised): 19 s on 16 vCPUs (AMD EPYC).", "r²SCAN single point (15 atoms, 243 k-points, spin-polarised): 20 s on 16 vCPUs (AMD EPYC).", "Together these used 10 vCPU-minutes."]}}